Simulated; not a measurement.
{"formula": "Sc5TiCo6", "space_group": "Cmmm", "property": "orbital make-up of the electronic states", "method": {"name": "r²SCAN, with Löwdin's projections of the states", "program": "our DFT code", "known_error": "In our tests on 61 crystals, our DFT code and VASP agreed within 0.05 eV on a centre and 1 point on a share nine times in ten, but another choice of orbitals often changes a share by 10 to 60% of itself, and typically moves a centre by 0.1 eV, or by 0.3 for an early metal's d and 0.7 for a metal's p."}, "notes": ["Our DFT code projects the states on free atoms' orbitals, made orthogonal by Löwdin's method, and our own script averages over energy, so counts and shares are approximate.", "A shell's centre is the mean energy of the middle 80% of its filled states, over all its element's atoms, and its marks are the means around their 10% and 90% points. Its count includes its share of the bonds, so a formally empty shell has one too.", "Energies are from the Fermi level, and states are counted down to −12 eV, or −17 for Sc 3d and Ti 3d. A shell may have gaps between its marks, so its centre is a mean and needn't be a level. Weight in a distant band can pull a mark far out, and the centre too.", "Densities of states are of both spins, and are converged to about 5%, except beside narrow peaks and in dips. Those at the Fermi level are averaged over about 0.1 eV, so beside a steep edge they take in its tail.", "The rest of the states lies in shells that aren't named, such as most elements' outer s, or in no orbital, as between the atoms. Most metals' empty p shells aren't projected on, so their neighbours' counts and shares take in part of that weight.", "The d shell of Sc is wide enough to take in part of the neighbours' states, so its weight in the filled states and at the Fermi level can be too high.", "The remaining notes are on the crystal's structure and ground state.", "r²SCAN puts the magnetic metals Cr, Fe and Co too low in energy beside many of their compounds, so one that has been made can seem unstable, most of all where that element is among its competing phases.", "r²SCAN can give a metal moments that are too large, or that the real one lacks, and can choose the wrong order."], "structure": {"cell": {"a": 4.398, "b": 13.204, "c": 6.227}, "sites": [["Sc", "2a", 0, 0, 0], ["Sc", "4i", 0, 0.3329, 0], ["Sc", "4j", 0, 0.3335, 0.5], ["Ti", "2d", 0, 0, 0.5], ["Co", "4l", 0, 0.5, 0.2631], ["Co", "8n", 0, 0.1613, 0.2566]], "relaxed_in": "r²SCAN", "starting_structure": "a calculated one from the Alexandria database"}, "values": {"filled_shells": {"Sc 3d": {"electrons_per_atom": 2.0, "centre_eV": -1.77, "lower_mark_eV": -3.4, "upper_mark_eV": -0.6}, "Ti 3d": {"electrons_per_atom": 2.9, "centre_eV": -1.88, "lower_mark_eV": -3.3, "upper_mark_eV": -0.7}, "Co 3d": {"electrons_per_atom": 7.9, "centre_eV": -1.74, "lower_mark_eV": -2.9, "upper_mark_eV": -0.8}}, "states_at_the_fermi_level_per_eV_per_atom": 0.36, "mean_states_per_eV_per_atom_in_ranges_from_the_fermi_level": {"−1.5 to 0 eV": 1.44, "−0.3 to 0 eV": 0.39, "0 to 0.3 eV": 0.35, "0 to 1.5 eV": 0.44}, "shares_at_the_fermi_level_percent": {"Sc 3d": 32, "Co 3d": 21, "Ti 3d": 10, "the rest": 37}, "states_at_the_fermi_level_per_eV_per_atom_of_its_element": {"Sc 3d": 0.28, "Ti 3d": 0.45, "Co 3d": 0.15}}, "ground_state": {"method": "r²SCAN", "program": "our DFT code", "energy_above_hull_meV_per_atom": 7, "magnetic_order": "ferrimagnetic"}, "notes_on_the_results": {"notes": ["Within 1.5 eV of the Fermi level the density of states, per eV and atom and averaged over about 0.1 eV, is highest (2.73) at the lower end of that range. Within 1.5 eV of the Fermi level it is lowest (0.33) at +0.45 eV."]}, "run_times": {"this_property": ["Our DFT code, r²SCAN single point with density of states (12 atoms, 486 k-points, 2,816-point k-mesh for the density of states, spin-polarised): 1.7 min on 16 vCPUs (AMD EPYC)."]}}